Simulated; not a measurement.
{"formula": "Bi4MgO9", "space_group": "P2/c", "property": "relaxed structure and formation energy", "method": {"name": "r²SCAN", "program": "dft", "known_error": "On oxides and halides in our tests, it missed measured formation enthalpies by 0.07 eV per atom and volumes by 1% on average. Its competing phases and elements may have used any of our builds. Put on one zero, their energies agreed within 0.13 meV per atom in nine of ten, but about one magnetic run in fifty ended in another state."}, "notes": ["The values with spin–orbit coupling rest on a further run, with no atom moved. All the others leave it out. In our tests on four compounds of Pb, formation energies lay 0.12 eV per atom below measured enthalpies on average without the coupling, and 0.03 below with it.", "The hull is built from a list of measured and predicted phases of these elements, in the same method. Most of those were relaxed by a learned potential and then loosely by DFT, which in a few left the potential's cell as it was.", "Without spin–orbit coupling, which lowers free atoms of Tl, Pb, Bi and Po, the cohesive energy is too high.", "A label such as Bi1 counts that element's sites, in the structure's order.", "The formation energy is relative to rhombohedral Bi, hcp Mg and O₂ molecules.", "Our list of phases has no other structure of this formula, so none was compared.", "The gap in r²SCAN is typically 20 to 30% too narrow, by our tests."], "values": {"formation_energy_eV_per_atom": -1.301, "energy_above_hull_meV_per_atom": 68, "cohesive_energy_eV_per_atom": 3.9, "band_gap_eV": 1.59, "gap_is_direct": false, "least_direct_gap_eV": 1.78, "density_g_per_cm3": 8.38, "volume_Å3_per_atom": 14.22, "magnetic_order": "none", "formation_energy_with_spin_orbit_eV_per_atom": -1.169, "band_gap_with_spin_orbit_eV": 1.59, "least_direct_gap_with_spin_orbit_eV": 1.78, "dimensions_of_bonding": 3, "is_polar": false, "nearest_neighbours_Å": {"Bi–O": 2.04, "Mg–O": 2.04}, "neighbours": {"Bi1": "6 O at 2.04 to 2.21 Å [BiO₆ octahedron, angles 72 to 107°]", "Bi2": "7 O (4 at 2.17 to 2.39 and 3 at 2.71 to 2.89 Å)", "Mg": "6 O (2 at 2.04, 2 at 2.18 and 2 at 2.41 Å)", "O1": "4 Bi (2 at 2.11 and 2 at 2.71 Å, the nearest two 139° apart)", "O2": "3 Bi (1 at 2.10, 1 at 2.17 and 1 at 2.21 Å)", "O3": "1 Mg at 2.04 Å and 2 Bi at 2.04 and 2.39 Å", "O4": "3 Bi (1 at 2.13, 1 at 2.27 and 1 at 2.89 Å) and 1 Mg at 2.18 Å", "O5": "3 Bi (1 at 2.09, 1 at 2.24 and 1 at 2.79 Å) and 1 Mg at 2.41 Å"}, "shortest_distances_of_other_pairs_Å": {"Bi–Bi": 3.39, "Bi–Mg": 3.53}, "lowest_mixture_of_other_formulas": [{"formula": "BiO2", "space_group": "C2/c", "share_of_atoms": 0.536, "formation_energy_eV_per_atom": -1.1, "structure_is_from": "the Materials Project"}, {"formula": "Bi2Mg4O9", "space_group": "P-3c1", "share_of_atoms": 0.268, "formation_energy_eV_per_atom": -2.036, "structure_is_from": "Alexandria"}, {"formula": "Bi4O7", "space_group": "P-1", "share_of_atoms": 0.196, "formation_energy_eV_per_atom": -1.197, "structure_is_from": "the Materials Project"}], "energy_above_that_mixture_meV_per_atom": 68}, "structure": {"cell": {"a": 8.258, "b": 5.659, "c": 11.153, "beta": 130.19}, "sites": [["Bi", "4g", 0.2007, 0.1928, 0.0534], ["Bi", "4g", 0.3741, 0.2682, 0.8515], ["Mg", "2e", 0, 0.2687, 0.25], ["O", "2f", 0.5, 0.0618, 0.25], ["O", "4g", 0.1282, 0.1391, 0.6141], ["O", "4g", 0.1875, 0.3842, 0.2022], ["O", "4g", 0.2405, 0.0095, 0.4132], ["O", "4g", 0.2566, 0.4631, 0.9566]], "relaxed_in": "r²SCAN", "before_relaxation": {"source": "a calculated one from the Materials Project", "space_group": "P2/c", "cell": {"a": 8.244, "b": 5.738, "c": 11.397, "beta": 128.83}, "sites": [["Bi", "4g", 0.2073, 0.1847, 0.0636], ["Bi", "4g", 0.3799, 0.2741, 0.8573], ["Mg", "2e", 0, 0.2124, 0.25], ["O", "2f", 0.5, 0.0301, 0.25], ["O", "4g", 0.1166, 0.1368, 0.6196], ["O", "4g", 0.1791, 0.3769, 0.2073], ["O", "4g", 0.2542, 0.0141, 0.424], ["O", "4g", 0.3077, 0.4568, 0.997]]}}, "notes_on_the_results": {"notes": ["DFT reaches this structure both by itself and after a learned potential has taken the relaxation's first steps. No distortion of lower symmetry was looked for, except any that an order of spins or orbitals brings, so the crystal may be unstable against one.", "Through its 6 O, Bi1 shares edges with 4 Bi, and corners with 4 Bi (Bi–O–Bi 120 to 139°) and 3 Mg. Through its 7 O, Bi2 shares edges with 5 Bi and 2 Mg, and corners with 4 Bi and 1 Mg. Through its 6 O, Mg shares edges with 4 Bi, and corners with 8 Bi.", "No moments survive from a start with parallel spins.", "The band gap is indirect, from the zone-boundary point k = (0, 0.5, 0) to the zone-boundary point k = (0.5, 0.5, 0). The least direct gap lies at the zone-boundary point k = (0.5, 0.5, 0). Here k is in the reciprocal axes of the conventional cell."]}, "run_times": {"relaxation_and_ground_state": ["The learned potential PET-MAD, first guess at the structure, which DFT may not use (28 atoms): 18 s on 4 vCPUs (Intel Xeon).", "r²SCAN single point (28 atoms, 24 k-points, spin-polarised): 7 s on 16 vCPUs (AMD EPYC).", "r²SCAN single point, 3 runs (28 atoms): from 13 s (18 k-points) to 52 s (100 k-points) on 4 vCPUs, summing to 84 s.", "r²SCAN relaxation, 2 runs (28 atoms, 11 steps): 36 s (24 k-points) and 1.7 min (18 k-points) on 4 vCPUs.", "r²SCAN single point with band energies (28 atoms, 24 k-points, bands at 47 k-points): 19 s on 16 vCPUs (AMD EPYC).", "r²SCAN single point with band energies (28 atoms, 24 k-points, bands at 10 k-points): 23 s on 4 vCPUs (AMD EPYC).", "r²SCAN+SOC single point with band energies (28 atoms, 18 k-points, bands at 12 k-points): 23 s on 16 vCPUs (AMD EPYC).", "Together these used 31 vCPU-minutes."]}}